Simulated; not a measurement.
{"series": "N as an interstitial at the grain boundaries of MoSi2 (C11b)", "what_changes": "the boundary", "about": "These values are gathered from the members' own records, and the series may have further members that aren't given here. A pair of members is compared in the methods that have both. The methods disagree on it if two put it in opposite orders, each by more than any stated margin, and it's otherwise too close to tell if one is within that margin. Signs are counted likewise. A percentage is null where the mean size is within the margin. Agreement between methods doesn't show that they're right.", "quantities": [{"quantity": "segregation energy, in eV: the guest's lowest form at the boundary less its lowest in the bulk, so negative where it's bound", "methods_and_checks": ["r²SCAN relaxations, from a learned potential's search, with the other methods as single points on those structures, scaled to their own lattices. They're at 0 K, with one guest in a small periodic cell. A guest is kept to its named sort of site, in the bulk too, though it may prefer another. In our tests on 6 cases in conducting compounds, twice the area moved the lowest segregation energy by 0.03 eV on average (3% of the mean size, and at most 0.05 eV), and the change in the work of separation by 0.02 eV on average (2% of the mean size, and at most 0.03 eV). Harder searches on other potentials found a form over 0.05 eV lower, in the bulk or at the boundary, in 1 of 20 random cases, and on the faces in 1 of 20. The wider cells were of NiAl, RuAl and TiN, the searches were in those, ZrN and TaN, and neither had a silicide or an antisite. An added guest in a conducting compound has many forms. The perfect crystal's energy, from which a segregation energy counts, is corrected to a cell of 432 sites, by a method's own change there, or else by that of r²SCAN (or RPBE, for RPBE+D4). In MoSi2 and WSi2 a defect's energy can converge slowly with the cell's size. So a weak binding's sign may differ at a lower coverage. Too few measurements could be compared to pass or fail our segregation energies in conducting compounds. Against the only one, a loosely measured free energy in NiAl, r²SCAN bound the guest too strongly, by 438% of the measured size."], "members": [{"member": "(103)[010] symmetric tilt boundary", "note": "In PBEsol, at the boundary, there's no value. Another form or spin state lies over 0.05 eV below r²SCAN's lowest there, in that method.", "r²SCAN": -1.36, "RPBE": -1.03}, {"member": "(211) twin boundary", "r²SCAN": -2.37, "PBEsol": -1.92, "RPBE": -1.96}, {"member": "(112)[1-10] symmetric tilt boundary", "r²SCAN": -1.55, "PBEsol": -1.21, "RPBE": -1.2}, {"member": "(114)[1-10] symmetric tilt boundary", "r²SCAN": -2.59, "PBEsol": -2.23, "RPBE": -2.24}], "agreement": {"margin": 0.05, "all methods": {"on_each_member's_sign": {"agree": 4, "disagree": 0}, "on_each_pair's_order": {"agree": 6, "disagree": 0}}, "RPBE against r²SCAN": {"on_each_member's_sign": {"agree": 4, "disagree": 0}, "on_each_pair's_order": {"agree": 6, "disagree": 0}, "mean_difference": 0.36, "mean_absolute_difference_as_percent_of_the_mean_size": 18.3, "mean_absolute_difference_in_changes_between_members_as_percent_of_their_mean_size": 5.3}, "PBEsol against r²SCAN": {"on_each_member's_sign": {"agree": 3, "disagree": 0}, "on_each_pair's_order": {"agree": 3, "disagree": 0}, "mean_difference": 0.383, "mean_absolute_difference_as_percent_of_the_mean_size": 17.7, "mean_absolute_difference_in_changes_between_members_as_percent_of_their_mean_size": 10.6}}}, {"quantity": "change in the ideal work of separation, in eV for each guest, when the boundary is parted into two free faces, with the guest in its lowest form on or just under either face", "methods_and_checks": ["r²SCAN relaxations, from a learned potential's search, with the other methods as single points on those structures, scaled to their own lattices. They're at 0 K, with one guest in a small periodic cell. A guest is kept to its named sort of site, in the bulk too, though it may prefer another. In our tests on 6 cases in conducting compounds, twice the area moved the lowest segregation energy by 0.03 eV on average (3% of the mean size, and at most 0.05 eV), and the change in the work of separation by 0.02 eV on average (2% of the mean size, and at most 0.03 eV). Harder searches on other potentials found a form over 0.05 eV lower, in the bulk or at the boundary, in 1 of 20 random cases, and on the faces in 1 of 20. The wider cells were of NiAl, RuAl and TiN, the searches were in those, ZrN and TaN, and neither had a silicide or an antisite. An added guest in a conducting compound has many forms. Too few measurements could be compared to pass or fail our changes to cohesion in conducting compounds. r²SCAN had the right sign for 0 of 2 guests that mechanical tests find to strengthen NiAl's boundaries, or for 2 of 2 with the guest left where the cut finds it. No other compound was checked."], "members": [{"member": "(103)[010] symmetric tilt boundary", "note": "In PBEsol, at the boundary, there's no value. Another form or spin state lies over 0.05 eV below r²SCAN's lowest there, in that method.", "r²SCAN": -2.75, "RPBE": -2.78}, {"member": "(211) twin boundary", "r²SCAN": -1.65, "PBEsol": -1.7, "RPBE": -1.66}, {"member": "(112)[1-10] symmetric tilt boundary", "r²SCAN": -1.76, "PBEsol": -1.87, "RPBE": -1.99}, {"member": "(114)[1-10] symmetric tilt boundary", "note": "In r²SCAN, on the faces, the cell without the guest is magnetic, which may be an artefact. So its faces are metastable, and the value of a guest that disturbs them is unsure by up to about 0.4 eV.", "r²SCAN": -1.86, "PBEsol": -1.88, "RPBE": -1.8}], "agreement": {"margin": 0.05, "all methods": {"on_each_member's_sign": {"agree": 4, "disagree": 0}, "on_each_pair's_order": {"agree": 5, "disagree": 1}}, "RPBE against r²SCAN": {"on_each_member's_sign": {"agree": 4, "disagree": 0}, "on_each_pair's_order": {"agree": 5, "disagree": 1}, "mean_difference": -0.0525, "mean_absolute_difference_as_percent_of_the_mean_size": 4.1, "mean_absolute_difference_in_changes_between_members_as_percent_of_their_mean_size": 26.2}, "PBEsol against r²SCAN": {"on_each_member's_sign": {"agree": 3, "disagree": 0}, "on_each_pair's_order": {"agree": 2, "disagree": 0, "too_close_to_tell": 1}, "mean_difference": -0.06, "mean_absolute_difference_as_percent_of_the_mean_size": 3.4, "mean_absolute_difference_in_changes_between_members_as_percent_of_their_mean_size": 42.9}}}]}